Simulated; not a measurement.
{"formula": "Rb2NiP2", "space_group": "Cmcm", "property": "orbital make-up of the electronic states", "method": {"name": "r²SCAN+rVV10, with Löwdin's projections of the states", "program": "our DFT code", "known_error": "In our tests on 61 crystals, our DFT code and VASP agreed within 0.05 eV on a centre and 1 point on a share nine times in ten, but another choice of orbitals often changes a share by 10 to 60% of itself, and typically moves a centre by 0.1 eV, or by 0.3 for an early metal's d and 0.7 for a metal's p."}, "notes": ["Our DFT code projects the states on free atoms' orbitals, made orthogonal by Löwdin's method, and our own script averages over energy, so counts and shares are approximate.", "A shell's centre is the mean energy of the middle 80% of its filled states, over all its element's atoms, and its marks are the means around their 10% and 90% points. Its count includes its share of the bonds, so a formally empty shell has one too.", "Energies are from the valence-band top, and states are counted down to −12 eV, or −17 for Rb 4p and P 3p. A shell may have gaps between its marks, so its centre is a mean and needn't be a level. Weight in a distant band can pull a mark far out, and the centre too.", "The shares of the highest filled and the lowest empty state are means over any states that are degenerate with them. Those within 0.3 eV can differ, since a flatter band nearby can outweigh that state.", "The rest of the states lies in shells that aren't named, such as most elements' outer s, or in no orbital, as between the atoms. Most metals' empty p shells aren't projected on, so their neighbours' counts and shares take in part of that weight.", "These states are calculated without spin–orbit coupling, which would split Rb 4p."], "caution": "The crystal's structure or ground state is in some doubt; see the notes after the results.", "structure": {"cell": {"a": 6.61, "b": 13.91, "c": 5.695}, "sites": [["Rb", "4c", 0, 0.2131, 0.25], ["Rb", "4c", 0, 0.5896, 0.25], ["Ni", "4a", 0, 0, 0], ["P", "8g", 0.1646, 0.9042, 0.25]], "relaxed_in": "r²SCAN+rVV10", "starting_structure": "a calculated one from the Materials Project"}, "values": {"filled_shells": {"Rb 4p": {"electrons_per_atom": 6.0, "centre_eV": -12.65, "lower_mark_eV": -13.1, "upper_mark_eV": -12.3}, "Ni 3d": {"electrons_per_atom": 8.9, "centre_eV": -1.59, "lower_mark_eV": -3.6, "upper_mark_eV": -0.6}, "P 3p": {"electrons_per_atom": 4.0, "centre_eV": -3.3, "lower_mark_eV": -6.9, "upper_mark_eV": -1.0}}, "shares_within_0.3_eV_of_the_valence_band_top_percent": {"Ni 3d": 83, "P 3p": 11, "the rest": 6}, "shares_within_0.3_eV_of_the_conduction_band_bottom_percent": {"P 3p": 60, "Ni 3d": 14, "the rest": 26}, "shares_of_the_highest_filled_state_percent": {"Ni 3d": 86, "P 3p": 10, "the rest": 3}, "shares_of_the_lowest_empty_state_percent": {"P 3p": 60, "Ni 3d": 13, "the rest": 27}}, "ground_state": {"method": "r²SCAN+rVV10", "program": "our DFT code", "energy_above_hull_meV_per_atom": 0, "magnetic_order": "none"}, "notes_on_the_results": {"notes": ["The highest energy at which Rb 4p holds most of the states is −12.12 eV, and the next band begins 3.20 eV above that.", "The remaining notes are on the crystal's structure and ground state.", "At its size, the gap in r²SCAN+rVV10 is typically 20 to 40% too narrow, by our tests, and can be under half the real one."]}, "run_times": {"this_property": ["Our DFT code, r²SCAN+rVV10 single point with density of states (10 atoms, 5×5×5 k-mesh, 10×10×10 k-mesh for the density of states): 34 s on 16 vCPUs (Intel Xeon)."]}}